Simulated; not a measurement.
{"formula": "MnB2", "space_group": "P6/mmm", "property": "dilute substitutional solute", "of": {"solute": "Sc", "on_the_site_of": "Mn"}, "method": {"name": "r²SCAN supercell, relaxed in a fixed cell and corrected for its strain", "program": "dft", "known_error": "In pure non-magnetic metals, plain r²SCAN missed 22 measured heats of solution by 0.13 eV on average and up to 0.5, 32 changes of volume by 0.6 Å³ and up to 3.8, with transition metals' the worst, and 18 bindings with a vacancy by 0.07 eV and up to 0.2, and all three heats at saturation were 0.3 to 0.7 eV too high; no compound was checked; no magnet was checked in this functional."}, "notes": ["One atom of Sc took the place of one of Mn in an antiferromagnetic supercell of 96 atoms that repeats every 10.0 Å, and the atoms were relaxed in the fixed cell.", "The remaining notes are on the crystal's structure and ground state.", "r²SCAN can give a metal moments that are too large, or that the real one lacks, and can choose the wrong order."], "values": {"replaces": "Mn", "heat_of_solution_from_its_element_eV": -1.96, "chemical_potential_of_the_replaced_atom_for_that_heat_from_its_element_eV": -0.86, "heat_of_solution_at_saturation_eV": 1.12, "change_of_volume_Å3_per_solute_atom": 6.0}, "structure": {"cell": {"a": 3.005, "c": 3.02}, "sites": [["Mn", "1a", 0, 0, 0], ["B", "2d", "1/3", "2/3", 0.5]], "relaxed_in": "r²SCAN", "starting_structure": "a measured one from the Crystallography Open Database"}, "ground_state": {"method": "r²SCAN", "program": "dft", "energy_above_hull_meV_per_atom": 3, "magnetic_order": "antiferromagnetic"}, "notes_on_the_results": {"notes": ["Its heat of solution on Mn is −1.96 eV, counted from hcp Sc (space group P6_3/mmc, ferromagnetic in r²SCAN, unlike the real metal; the moments lower that metal by about 40 meV per Sc atom), so dissolving it gives off heat. That is for the growth of the host that favours the solute most, with a chemical potential, counted from the element at 0 K, of −0.86 eV for Mn, in equilibrium with solid MnB₄ from the Materials Project and solid MnB from the Materials Project. At saturation the heat on Mn is 1.12 eV, with chemical potentials, counted from the elements at 0 K, of −3.08 eV for Sc and −0.86 eV for Mn, in equilibrium with solid MnB₄ from the Materials Project, solid MnB from the Materials Project and solid ScMnB₄ (structure by analogy). That heat depends on how stable solid ScMnB₄ really is, for which only a predicted structure was used. The higher the heat at saturation, the less dissolves there. The other elements' sites weren't calculated, and may be cheaper.", "Relaxing moves the nearest atoms: 12 B by 0.05 Å outwards. The Sc stays on the site, and as nearest neighbours has 12 B at 2.35 Å. By the cell's stress and the host's bulk modulus, each atom of Sc would swell the crystal by 6.0 Å³, or 77% of a mean atom's volume. For the fixed cell's strain, 0.02 eV has been taken off its energy there. For a large misfit, larger cells changed the heats by up to 0.2 eV in our three tests, and may change them by more. The Sc itself has next to no moment. The cell has a net moment of 3.11 μB.", "No site between the atoms was calculated. The cell was relaxed again after the Sc had been pushed 0.3 Å off its place, so that no symmetry could hold it. That gained no more than 0.02 eV. A lower form may still have been missed. Zero-point motion and the entropy of vibrations are left out."]}, "run_times": {"this_property": ["Choice of a supercell: 2 s on 16 vCPUs (AMD EPYC).", "r²SCAN single point (6 atoms, 3,072 k-points, spin-polarised): 23 s on 16 vCPUs (AMD EPYC).", "r²SCAN single point, 5 runs (spin-polarised): from 23 s (6 atoms, 3,072 k-points) to 2.5 min (96 atoms, 192 k-points) on 16 vCPUs (AMD EPYC), summing to 4.6 min.", "r²SCAN relaxation in a fixed cell, 3 runs (96 atoms, 3×3×3 k-mesh, spin-polarised): from 51 s (4 steps) to 2.8 min (5 steps) on 16 vCPUs (AMD EPYC), summing to 4.5 min.", "Together these used 2.5 vCPU-hours.", "Its runs, timed or not, include those on the perfect crystal, but not any shared ones behind its elements' energies and its competing phases."]}}